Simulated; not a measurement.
{"fragment": "CH3I", "formula": "CH3I", "face": "ε-TaN(10-11)", "about": "Part of a network of reactions for the thermal atomic layer deposition of TaN on itself. The slab was cut from the crystal at rev-vdW-DF2's lattice (a = 5.210, c = 2.913 Å), and is 9.2 Å thick, with its lowest 58% of atoms held and N outermost. In rev-vdW-DF2 it had the lowest surface energy of 12 endings with the film's own formula, of 4 low-index faces that aren't polar, each in its smallest cell. In rev-vdW-DF2's tests of this slab with Cl, CO and an adatom, a finer k-mesh than the energies' moved an energy of adsorption by up to 0.02 eV (0.7%), a wider cell (where the site was the same) by 0.006 eV (0.3%), and more held layers by 0.03 eV (1.1%), where the percentages are of those energies' mean size. Vibrations are taken on a rigid slab, so by the reduced mass the stretch of a bond to one of its N, other than H's, can be a quarter or more too low. The film is taken to be this form of the crystal, though it may grow in another, or be amorphous.", "method": "Plane-wave PAW DFT. rev-vdW-DF2 made the structures and vibrations, from starts that learned potentials proposed, and r²SCAN+rVV10, optB88-vdW and RPBE are single points on those structures. optB88-vdW is close kin to rev-vdW-DF2, so their agreement shows little, and RPBE has no dispersion, so it binds large fragments too weakly. A star marks what is adsorbed. Each fragment is alone in its cell on a clean face, where a film that grows is crowded and rough. Energies are electronic, with no zero-point energy unless they say so. The slab is Ta48N48, with its lowest 56 atoms held, in a cell of 1.12 nm² by 25 Å, with a dipole correction. Its k-mesh is 2×2 shifted for structures and 3×3 shifted for energies, which are extrapolated from a Gaussian smearing of 0.2 eV. Each energy had a search for lower electronic states. rev-vdW-DF2's also tested for a magnet, and the other methods have spin only where it found one. Free molecules and solids were relaxed in rev-vdW-DF2 too, in cells and meshes of their own, and each method has one cutoff for them and the slab. Atoms count as bonded within 1.22 times the sum of their covalent radii plus 0.1 Å, and hollows of different stacking aren't told apart. Wavenumbers are with the slab held still, so by the reduced mass the stretch of a bond to one of its atoms is too low, by up to about half where that atom is much the lighter.", "search": "The learned potential PET-MAD relaxed 40 starts, which were made by docking it at random sites. It then tried 16 changes to the lowest. Another learned potential relaxed 96 more starts. DFT relaxed 5 of the proposed structures.", "known_errors": ["Against 9 binding energies of H, O and small molecules on Ru, Rh and Ir, derived from measurements, the mean absolute error was 0.33 eV (29% of the mean size) in rev-vdW-DF2, 0.49 (43%) in r²SCAN+rVV10, 0.33 (29%) in optB88-vdW and 0.29 (25%) in RPBE. In rev-vdW-DF2, all of them were too strong. RPBE's error is mostly that of NH₃ and two alkanes, which it binds too weakly or not at all. In rev-vdW-DF2, 7 differences between them of over 0.2 eV (0.61 on average) were 25% off, and 100% had the right sign. So rev-vdW-DF2 missed our pass mark (0.2 eV and 25%, with differences under 50% off and 85% right in sign). Trends between faces are barely tested. No measured case had a halogen, a precursor or a large ligand, or was on Mo or a compound.", "A random 75 early fragments were searched again, about three times as hard and from another seed. In rev-vdW-DF2 that found a state over 0.1 eV lower (3% of a mean formation energy) in 6 of them, by at most 0.8 eV. The larger ones among them had had about 50 to 65 starts on PET-MAD, where later ones have 112."], "adsorption_energy_eV": {"reaction": "CH3I(g) → CH3I*", "rev-vdW-DF2": -1.5, "r²SCAN+rVV10": -1.64, "optB88-vdW": -1.54, "RPBE": -0.77, "range": "0.87 eV, 64% of their mean size (0.14 eV without RPBE)", "signs": "agree"}, "formation_energy_eV": {"reaction": "CH4(g) + HI(g) → CH3I* + H2(g)", "rev-vdW-DF2": -0.84, "r²SCAN+rVV10": -0.91, "optB88-vdW": -0.91, "RPBE": -0.04, "range": "0.87 eV, 129% of their mean size (0.07 eV without RPBE)", "signs": "agree"}, "desorption": {"about": "Whole, by detailed balance with an ideal gas, assuming that every collision sticks with no barrier, on 15 sites a nm². It may react sooner. The adsorbate's atoms vibrate harmonically on a rigid slab, with imaginary modes and those under 50 cm⁻¹ raised to that, which understates the entropy of what is loosely bound.", "°C": [200, 300, 400], "rev-vdW-DF2_zero_point_change_on_adsorbing_eV": -0.0, "free_energy_of_adsorption_at_10_Pa_eV": {"rev-vdW-DF2": [-0.36, -0.14, 0.08], "r²SCAN+rVV10": [-0.51, -0.28, -0.06], "optB88-vdW": [-0.41, -0.18, 0.04], "RPBE": [0.36, 0.58, 0.8]}, "log10_rate_constant_per_s": {"rev-vdW-DF2": [0.0, 2.6, 4.4], "r²SCAN+rVV10": [-1.6, 1.3, 3.3], "optB88-vdW": [-0.5, 2.2, 4.0], "RPBE": [7.7, 8.9, 9.8], "range": [9.3, 7.6, 6.5], "range_without_RPBE": [1.6, 1.3, 1.1]}}, "in_rev-vdW-DF2": {"bonded": "I to 2 Ta", "bonds_to_the_slab_Å": {"I5–Ta(s)": [2.8, 3.19]}, "own_bonds_Å": {"C1–H2": 1.09, "C1–H3": 1.09, "C1–H4": 1.09, "C1–I5": 2.28}, "bader_charge_e": -0.16, "bader_charges_e": {"C1": -0.19, "H2": 0.07, "H3": 0.04, "H4": 0.03, "I5": -0.11}, "work_function_eV": {"clean": 4.28, "with_it": 3.8}, "d_band_centre_of_the_bonded_atoms_when_clean_eV": 0.88, "largest_move_of_a_slab_atom_Å": 0.05, "wavenumbers_cm-1": "40 53 86 93 116 133 344 762 770 1113 1387 1400 2970 3102 3109", "poses_and_their_eV_above_it_on_the_structures_mesh": [["I to 2 Ta", 0.0], ["I to 2 Ta", 0.31]], "structure_Å": "C1 0.00 0.00 2.89; H2 -0.86 0.00 2.21; H3 0.39 1.00 3.10; H4 -0.16 -0.60 3.79; I5 1.63 -1.05 1.70; Ta(s) 0.05 -2.12 -0.86; Ta(s) 2.31 0.51 -0.53"}, "run_times": ["a search for a fragment's poses with the learned potential PET-MAD (101 atoms): 221 s on 16 vCPUs (AMD EPYC).", "relaxations with a learned potential, and not DFT (101 atoms): 17 s on one shared H100.", "rev-vdW-DF2 relaxation of a slab, 6 runs (96 to 101 atoms): 72 to 778 s each on 16 vCPUs (AMD EPYC, Intel Xeon).", "rev-vdW-DF2 single point on a slab, with a search for lower electronic states, 3 runs (96 to 101 atoms): 51 to 1,028 s each on 16 vCPUs (AMD EPYC, Intel Xeon).", "r²SCAN+rVV10 single point on a slab, with a search for lower electronic states, 2 runs (96 to 101 atoms): 514 to 635 s each on 16 vCPUs (Intel Xeon).", "optB88-vdW single point on a slab, with a search for lower electronic states, 2 runs (96 to 101 atoms): 78 to 132 s each on 16 vCPUs (AMD EPYC).", "RPBE single point on a slab, with a search for lower electronic states, 2 runs (96 to 101 atoms): 82 to 153 s each on 16 vCPUs (AMD EPYC, Intel Xeon).", "rev-vdW-DF2 force constants of an adsorbate by finite differences in the DFT code (101 atoms): 618 s on 16 vCPUs (AMD EPYC)."]}